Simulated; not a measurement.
{"formula": "CsTl2CeCl6", "space_group": "P2_1/c", "property": "orbital make-up of the electronic states", "method": {"name": "r²SCAN+U (U = 1 eV on Ce), with Löwdin's projections of the states", "program": "dft", "known_error": "We haven't tested it with a U on an f shell, and without a U another choice of orbitals often changes a share by 10 to 60% of itself, and typically moves a centre by 0.1 eV, or by 0.3 for an early metal's d and 0.7 for a metal's p."}, "notes": ["The DFT code projects the states on free atoms' orbitals, made orthogonal by Löwdin's method, and our own script averages over energy, so counts and shares are approximate.", "A shell's centre is the mean energy of the middle 80% of its filled states, over all its element's atoms, and its marks are the means around their 10% and 90% points. Its count includes its share of the bonds, so a formally empty shell has one too.", "Energies are from the valence-band top, and states are counted down to −12 eV, or −17 for Cs 5p, Tl 6s, Tl 6p, Ce 5d and Cl 3p. A shell may have gaps between its marks, so its centre is a mean and needn't be a level. Weight in a distant band can pull a mark far out, and the centre too.", "The U lowers the filled states of the shell that it acts on and raises the empty ones, so these figures depend on its size.", "The shares of the highest filled and the lowest empty state are means over any states that are degenerate with them. Those within 0.3 eV can differ, since a flatter band nearby can outweigh that state.", "The rest of the states lies in shells that aren't named, such as most elements' outer s, or in no orbital, as between the atoms. Most metals' empty p shells aren't projected on, so their neighbours' counts and shares take in part of that weight.", "The empty d shell of Cs isn't projected on, so the other atoms' shares take in part of that weight.", "The d shell of Ce is wide enough to take in part of the neighbours' states, so its weight in the filled states can be too high.", "These states are calculated without spin–orbit coupling, which would split Ce 4f, Cs 5p and Tl 6p.", "The remaining notes are on the crystal's structure and ground state.", "In our tests on UO₂, CeO₂ and CeF₃, the gap in r²SCAN+U was about 1 to 3 eV too narrow (against the measured gaps in Chen and Kaltsoyannis, J. Phys. Chem. C 126, 11426, 2022; Lukens et al., Chemical Science, 2023; and Itoh et al., Journal of Luminescence, 2009).", "r²SCAN+U can choose the wrong magnetic order, or give one to a crystal that really has none."], "caution": "The crystal's structure or ground state is in some doubt; see the notes after the results.", "structure": {"cell": {"a": 7.559, "b": 8.74, "c": 12.854, "beta": 121.72}, "sites": [["Cs", "2a", 0, 0, 0], ["Tl", "4e", 0.2038, 0.0566, 0.7253], ["Ce", "2d", 0.5, 0, 0.5], ["Cl", "4e", 0.155, 0.1509, 0.4708], ["Cl", "4e", 0.2347, 0.7466, 0.8852], ["Cl", "4e", 0.4306, 0.1092, 0.2791]], "relaxed_in": "r²SCAN+U (U = 1 eV on Ce)", "starting_structure": "a calculated one from the Alexandria database"}, "values": {"filled_shells": {"Cs 5p": {"electrons_per_atom": 6.0, "centre_eV": -8.03, "lower_mark_eV": -8.1, "upper_mark_eV": -7.9}, "Tl 6s": {"electrons_per_atom": 1.9, "centre_eV": -4.36, "lower_mark_eV": -5.5, "upper_mark_eV": -1.8}, "Tl 6p": {"electrons_per_atom": 0.7, "centre_eV": null, "lower_mark_eV": null, "upper_mark_eV": -2.5}, "Ce 5d": {"electrons_per_atom": 1.5, "centre_eV": null, "lower_mark_eV": null, "upper_mark_eV": -2.7}, "Ce 4f": {"electrons_per_atom": 1.2, "centre_eV": -0.21, "lower_mark_eV": -2.4, "upper_mark_eV": 0.0}, "Cl 3p": {"electrons_per_atom": 5.5, "centre_eV": -2.94, "lower_mark_eV": -4.0, "upper_mark_eV": -2.2}}, "shares_within_0.3_eV_of_the_valence_band_top_percent": {"Ce 4f": 100}, "shares_within_0.3_eV_of_the_conduction_band_bottom_percent": {"Ce 4f": 96, "Cl 3p": 3, "the rest": 1}, "shares_of_the_highest_filled_state_percent": {"Ce 4f": 100}, "shares_of_the_lowest_empty_state_percent": {"Ce 4f": 96, "Cl 3p": 2, "Tl 6p": 1, "the rest": 1}, "other_spins_edge_below_the_valence_band_top_eV": 1.42, "other_spins_edge_above_the_conduction_band_bottom_eV": 0.81, "top_and_bottom_have_opposite_spins": false}, "ground_state": {"method": "r²SCAN+U", "program": "dft", "energy_above_hull_meV_per_atom": 32, "magnetic_order": "ferromagnetic", "kind_of_order_is_decided_in_this_method": false}, "notes_on_the_results": {"notes": ["Part of Tl 6p lies far down, among the s bands, which pull its lower mark down to −15.0 eV, and can pull its centre too, which comes out at −5.01 eV, so neither is given as a value.", "Part of Ce 5d lies far down, among the s bands, which pull its lower mark down to −15.2 eV, and can pull its centre too, which comes out at −5.07 eV, so neither is given as a value.", "The highest energy at which Cs 5p holds most of the states is −7.99 eV, and the next band begins 2.35 eV above that.", "The remaining notes are on the crystal's structure and ground state.", "The magnetic order is undecided, since the lowest states are too close to rank with confidence. The spins lie 7.6 Å or more apart and hardly couple, so they would be paramagnetic at all but the lowest temperatures.", "The electrons with a U may settle in several states, and this is the lowest that a search found in this cell."]}, "run_times": {"this_property": ["r²SCAN+U single point with density of states (20 atoms, 36 k-points, 280-point k-mesh for the density of states, spin-polarised): 3.2 min on 16 vCPUs (Intel Xeon)."]}}